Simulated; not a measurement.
{"formula": "Na5NdW4O16", "space_group": "I4_1/a", "property": "electric field gradients and quadrupole couplings", "method": {"name": "r²SCAN", "program": "our DFT code", "known_error": "In our tests on 74 crystals, 83 quadrupole couplings of various elements lay typically 10% from the measured ones, and within 25% four times in five, though small ones can be far off."}, "notes": ["The gradients are for atoms at rest. Vzz is the tensor's principal value of largest size. A coupling is the size of eQVzz/h, for the isotope's tabulated quadrupole moment Q (Stone, IAEA, INDC(NDS)-0833, 2021). A site's number counts its element's sites in the structure's order.", "Spin–orbit coupling is left out, which can move the gradients at and beside W. In our tests it moved some heavy elements' by next to nothing, and Bi's in Bi₂Se₃ by over half.", "We haven't compared a gradient at W with measurement, so the known error doesn't cover it.", "Any hyperfine field from the 4f moments of Nd is left out.", "The remaining notes are on the crystal's structure and ground state.", "Nd is calculated as trivalent, with its 4f electrons held in the core, so their moment and levels are left out. Its PAW file is pslibrary's, regenerated with an added f projector that was set by agreement with VASP.", "The gap in r²SCAN is usually too narrow, but the 4f levels that are left out, above all Pr's and Tb's, can really lie inside a wide gap, and make the real one narrower still.", "The ground state's values with spin–orbit coupling are our DFT code's without it, plus the changes that VASP finds in r²SCAN, since our DFT code can't add it with our PAW files that hold 4f electrons in the core."], "caution": "Some of these results are doubtful; see the notes after them.", "structure": {"origin_choice": 2, "cell": {"a": 11.567, "c": 11.387}, "sites": [["Na", "4a", 0, 0.25, 0.125], ["Na", "16f", 0.1217, 0.0452, 0.8422], ["Nd", "4b", 0, 0.25, 0.625], ["W", "16f", 0.0958, 0.0682, 0.3596], ["O", "16f", 0.0281, 0.3989, 0.2734], ["O", "16f", 0.0609, 0.3662, 0.7941], ["O", "16f", 0.0843, 0.4332, 0.561], ["O", "16f", 0.1832, 0.4659, 0.9852]], "relaxed_in": "r²SCAN", "starting_structure": "a calculated one from the Materials Project"}, "values": {"sites": {"Na1": {"Vzz_1e21_V_per_m2": -0.94, "asymmetry": 0.0, "Vzz_axis": "along c", "isotope": "23Na", "quadrupole_coupling_size_MHz": 2.35, "highest_NQR_line_MHz": 1.18}, "Na2": {"Vzz_1e21_V_per_m2": -0.85, "asymmetry": 0.74, "Vzz_axis": "towards a neighbouring O", "isotope": "23Na", "quadrupole_coupling_size_MHz": 2.15, "highest_NQR_line_MHz": 1.17}, "Nd": {"Vzz_1e21_V_per_m2": null}, "W": {"Vzz_1e21_V_per_m2": -14.9, "asymmetry": 0.26}, "O1": {"Vzz_1e21_V_per_m2": 1.33, "asymmetry": 0.9, "isotope": "17O", "quadrupole_coupling_size_MHz": 0.821, "highest_NQR_line_MHz": 0.221}, "O2": {"Vzz_1e21_V_per_m2": 2.45, "asymmetry": 0.31, "isotope": "17O", "quadrupole_coupling_size_MHz": 1.52, "highest_NQR_line_MHz": 0.447}, "O3": {"Vzz_1e21_V_per_m2": 2.53, "asymmetry": 0.36, "isotope": "17O", "quadrupole_coupling_size_MHz": 1.57, "highest_NQR_line_MHz": 0.459}, "O4": {"Vzz_1e21_V_per_m2": -1.07, "asymmetry": 0.92, "isotope": "17O", "quadrupole_coupling_size_MHz": 0.663, "highest_NQR_line_MHz": 0.178}}}, "ground_state": {"method": "r²SCAN", "program": "our DFT code", "energy_above_hull_meV_per_atom": 5, "magnetic_order_without_4f_moments": "none"}, "notes_on_the_results": {"notes": ["In 10²¹ V/m², Vzz comes out as −3.21 (asymmetry 0.00) at Nd. That isn't given as a value, since the 4f electrons are frozen as a round shell, which leaves out their own gradient.", "Where the asymmetry is near 1, Vzz's sign and axis say little."]}, "run_times": {"this_property": ["Our DFT code, r²SCAN single point with electric field gradients (52 atoms, 4×4×4 k-mesh): 24 s on 16 vCPUs (AMD EPYC)."]}}